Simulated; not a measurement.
{"material": "amorphous SiO₂/largely crystalline HfO₂ with an oxide layer of 50% Li and 50% Ti", "family": "dipole layers between amorphous silica and largely crystalline hafnia", "design": {"dopant": "Li", "codopant": "Ti", "share": 50}, "added_cations_1e14_per_cm2": {"Li": 3.63, "Ti": 3.63}, "method": "Learned potentials made this structure. NEP89 quenched the two films, and PET-MAD relaxed them, and then, with every mass set to 25 u, melted the middle of the stack at 5000 K, held it at 3200 K for 4.5 ps, cooled it to 1400 K in 9 ps and then to 100 K, and relaxed it. r²SCAN at 500 eV (PAW, Γ point, dipole correction) then relaxed it for up to 12 steps, towards 0.12 eV/Å. Atoms tagged 0 stayed where the potentials put them, and those tagged 2 moved as one body. The undoped stacks' and crystalline oxides' values were calculated beforehand in the DFT code, with the same PAW files. A threshold shift is the vacuum step of a blank, which is the same stack with a layer of HfO₂, less this stack's.", "check_against_measurements": "This method missed its check: for six elements, differences between mean shifts were 0.32 V off, where 0.25 was allowed and predicting no change gives 0.44. That supports a large change's direction, and not its size. The other quantities are unchecked. No measured shift was compared for Li. Measured with Ti alone, in other stacks: about +0.25 V for 1 nm of its oxide (Maeng et al., Applied Physics Letters 96, 082905, 2010).", "limits": "There is no silicon channel, gate metal or fixed charge, and the layer was put at the interface by hand. The potentials have no explicit long-range electrostatics. PET-MAD's energies favour large dipoles more than r²SCAN's do, so it probably exaggerates differences between layers. The slab's free faces can set its gap. The melt's height is fixed by an assumed volume for each oxide, which the added thickness mostly repeats.", "note": "This is one small glass. Its step scatters from glass to glass by 0.6 to 1.2 V, depending on the layer, so only the mean of many is a prediction. A state's shares are as the DFT code divides it among the atoms, and another division would give other shares.", "zero_of_the_shifts": "The blank only adds HfO₂ to HfO₂, which should shift nothing, yet its vacuum step lies 0.26 ± 0.05 V from that of the stack with no layer, for an unknown cause. So the zero of these shifts is unsure by about that much, and those from the blank were mostly more negative than the measured ones.", "threshold_shift_of_all_cells_V": {"mean": -0.652, "standard_error": 0.075, "cells": 128, "mean_from_the_stack_with_no_layer": -0.387}, "r2SCAN": {"vacuum_step_hafnia_less_silica_eV": -0.841, "slab_gap_eV": 3.051, "highest_filled_state_shares": {"O": 0.93, "Si": 0.05, "Hf": 0.0, "Li": 0.02, "Ti": 0.0}, "lowest_empty_state_shares": {"O": 0.21, "Si": 0.0, "Hf": 0.06, "Li": 0.0, "Ti": 0.73}, "threshold_shift_V": -0.125, "largest_force_left_eV_per_angstrom": 0.257, "dopants": {"Li": {"effective_coordination_number": 1.9, "oxygen_bond_angstrom": 1.855, "share_of_its_oxygens_on_Si": 0.71, "share_of_its_oxygens_on_Hf": 0.43}, "Ti": {"effective_coordination_number": 4.56, "oxygen_bond_angstrom": 1.877, "share_of_its_oxygens_on_Si": 0.26, "share_of_its_oxygens_on_Hf": 0.68}}, "Si_O_Si_bridges": 41, "oxygens_on_one_Si": 14, "O_O_bonds": 0}, "HSE06_on_that_structure": {"vacuum_step_hafnia_less_silica_eV": -0.954, "slab_gap_eV": 4.395}, "structure_from_the_learned_potentials": {"cell_angstrom": [10.5, 10.5, 28.0], "elements": "O Si Si Si O O O Si O O O O O O O Si O O Si Si O O Si O O Si O O Si O Si O Si O Si O O O Si O O O O O Si Si O O O Si O O O O Si O O Si O O O O O Si O Si O Si Si Si O O O O Hf O O O Hf Hf O Hf O Hf Hf O O Hf O O O O Hf O O O O Hf Hf O O O Hf O O Hf O O O O Hf O Hf Hf O O Hf Hf Hf O O O O O O O O O Hf O O Hf Hf Hf Hf O O O O Hf O O O O Li O Li O O Li O Ti Li O O O O O O Ti Ti Ti", "tags": "000101011001010100111011011100010111100000010000100101010111101011000101121212111112222212121112122222221121222112121211212212111121221211222111111111111111111111", "positions_angstrom": [[7.743, 0.365, 5.443], [9.655, 6.299, 8.062], [7.18, 1.645, 6.318], [8.234, 6.906, 10.809], [1.966, 5.513, 5.645], [2.634, 3.707, 9.639], [10.245, 7.582, 7.277], [1.701, 8.908, 10.047], [2.638, 9.712, 11.16], [6.762, 8.245, 5.249], [7.498, 1.3, 7.896], [9.358, 1.556, 10.09], [8.402, 5.485, 7.412], [6.664, 8.914, 13.475], [0.429, 5.288, 7.984], [9.48, 5.106, 15.626], [3.124, 0.401, 6.67], [3.268, 7.054, 7.408], [2.426, 7.338, 14.066], [2.554, 2.648, 10.921], [7.1, 5.728, 10.759], [9.973, 4.476, 5.692], [5.492, 5.935, 10.989], [5.231, 7.218, 11.948], [5.882, 6.712, 7.236], [10.015, 7.283, 13.381], [7.355, 8.256, 10.998], [7.301, 0.006, 9.995], [1.796, 0.036, 7.54], [5.55, 1.588, 6.119], [4.544, 6.226, 7.994], [0.302, 9.829, 10.213], [3.195, 3.532, 8.086], [9.138, 6.8, 9.484], [3.821, 0.16, 11.719], [3.306, 0.612, 13.174], [8.151, 4.181, 15.521], [1.057, 1.199, 8.434], [6.973, 10.341, 8.445], [4.412, 6.795, 5.11], [4.245, 4.676, 7.612], [9.366, 8.758, 5.258], [4.045, 2.17, 8.195], [4.915, 4.583, 11.635], [7.913, 9.271, 5.838], [8.308, 4.665, 6.014], [7.144, 5.593, 5.211], [2.264, 9.379, 8.585], [3.882, 1.65, 10.922], [2.872, 6.86, 5.83], [5.365, 10.351, 8.087], [4.723, 6.295, 9.586], [7.734, 9.245, 7.487], [1.595, 7.38, 10.224], [6.051, 6.814, 5.624], [1.266, 1.668, 10.97], [7.751, 3.126, 5.988], [8.041, 1.112, 10.983], [3.386, 8.622, 13.924], [5.22, 9.886, 11.559], [1.102, 7.41, 13.118], [1.903, 3.441, 7.074], [9.277, 6.82, 12.018], [0.908, 4.65, 6.551], [2.398, 3.556, 12.215], [6.096, 8.586, 12.003], [0.64, 10.018, 6.569], [0.274, 8.526, 6.077], [4.538, 0.976, 7.237], [0.306, 0.919, 9.868], [1.712, 7.989, 5.44], [8.562, 0.375, 12.358], [8.758, 9.026, 17.233], [2.263, 5.729, 21.069], [7.464, 3.951, 17.416], [10.236, 2.233, 20.863], [4.891, 0.691, 15.375], [2.264, 9.229, 21.072], [4.704, 2.253, 18.76], [4.911, 5.683, 18.809], [0.781, 2.102, 17.286], [10.28, 5.702, 18.785], [0.792, 9.27, 17.473], [3.729, 9.228, 22.47], [6.394, 0.485, 21.368], [7.509, 2.236, 21.07], [4.981, 5.734, 20.885], [6.394, 7.483, 21.368], [8.9, 4.126, 18.824], [5.024, 0.482, 22.842], [6.118, 3.922, 19.252], [7.84, 3.985, 22.886], [9.944, 2.19, 18.788], [6.188, 7.507, 19.28], [7.87, 0.362, 15.324], [7.506, 9.234, 21.073], [3.607, 0.448, 19.015], [3.729, 2.227, 22.47], [8.986, 2.233, 22.45], [10.278, 7.483, 22.817], [7.838, 0.486, 22.885], [10.235, 5.732, 20.862], [3.728, 5.728, 22.467], [4.981, 9.233, 20.886], [8.934, 7.448, 19.139], [2.039, 0.462, 17.59], [2.581, 7.477, 22.886], [5.831, 2.699, 17.024], [2.581, 3.978, 22.885], [5.025, 7.479, 22.843], [1.149, 0.478, 21.35], [9.077, 6.028, 16.992], [2.074, 7.681, 17.476], [1.149, 3.978, 21.348], [3.756, 7.372, 18.594], [2.581, 0.478, 22.89], [3.789, 4.264, 13.409], [8.986, 5.732, 22.45], [1.924, 3.805, 17.049], [1.928, 0.329, 15.447], [10.28, 3.98, 22.818], [8.952, 0.247, 18.956], [10.277, 0.483, 22.818], [5.025, 3.982, 22.844], [3.654, 4.194, 18.41], [4.982, 2.235, 20.887], [6.129, 0.585, 18.965], [3.414, 9.353, 17.007], [4.789, 9.273, 18.654], [0.895, 7.548, 19.251], [2.264, 2.227, 21.072], [7.535, 7.462, 17.72], [1.149, 7.479, 21.348], [8.985, 9.232, 22.45], [7.604, 0.211, 17.353], [7.508, 5.733, 21.071], [9.627, 6.11, 14.397], [8.344, 2.114, 17.47], [7.839, 7.483, 22.884], [6.394, 3.984, 21.368], [10.234, 9.233, 20.863], [6.241, 9.067, 17.26], [0.88, 0.534, 19.287], [3.345, 2.081, 17.173], [1.409, 0.182, 12.724], [5.368, 3.19, 14.111], [7.072, 2.907, 13.281], [7.124, 2.31, 11.456], [3.152, 3.715, 15.313], [5.535, 2.858, 10.904], [3.314, 6.081, 13.636], [8.152, 9.909, 13.863], [1.853, 5.671, 10.183], [1.479, 5.739, 17.644], [0.314, 4.282, 15.898], [6.315, 5.769, 17.324], [1.945, 7.229, 15.581], [0.867, 3.873, 19.195], [9.518, 8.707, 13.961], [9.968, 9.143, 18.819], [3.432, 10.166, 14.9], [4.647, 2.436, 15.641]]}, "structure_after_r2SCAN": {"cell_angstrom": [10.5, 10.5, 28.0], "elements": "O Si Si Si O O O Si O O O O O O O Si O O Si Si O O Si O O Si O O Si O Si O Si O Si O O O Si O O O O O Si Si O O O Si O O O O Si O O Si O O O O O Si O Si O Si Si Si O O O O Hf O O O Hf Hf O Hf O Hf Hf O O Hf O O O O Hf O O O O Hf Hf O O O Hf O O Hf O O O O Hf O Hf Hf O O Hf Hf Hf O O O O O O O O O Hf O O Hf Hf Hf Hf O O O O Hf O O O O Li O Li O O Li O Ti Li O O O O O O Ti Ti Ti", "tags": "000101011001010100111011011100010111100000010000100101010111101011000101121212111112222212121112122222221121222112121211212212111121221211222111111111111111111111", "positions_angstrom": [[7.743, 0.365, 5.443], [9.655, 6.299, 8.062], [7.18, 1.645, 6.318], [8.312, 6.811, 10.857], [1.966, 5.513, 5.645], [2.671, 3.664, 9.669], [10.245, 7.582, 7.277], [1.725, 8.861, 10.045], [2.763, 9.555, 11.108], [6.762, 8.245, 5.249], [7.498, 1.3, 7.896], [9.373, 1.477, 10.088], [8.402, 5.485, 7.412], [6.714, 8.82, 13.565], [0.429, 5.288, 7.984], [9.854, 4.924, 15.638], [3.124, 0.401, 6.67], [3.268, 7.054, 7.408], [2.576, 7.186, 14.036], [2.618, 2.549, 10.926], [7.151, 5.674, 10.733], [9.973, 4.476, 5.692], [5.546, 5.871, 10.966], [5.319, 7.123, 11.972], [5.882, 6.712, 7.236], [10.192, 7.075, 13.321], [7.502, 8.183, 11.152], [7.342, -0.109, 9.982], [1.796, 0.036, 7.54], [5.55, 1.588, 6.119], [4.544, 6.226, 7.994], [0.348, 9.793, 10.217], [3.195, 3.532, 8.086], [9.169, 6.771, 9.493], [3.868, 0.026, 11.724], [3.49, 0.503, 13.222], [8.542, 3.973, 15.583], [1.057, 1.199, 8.434], [6.973, 10.341, 8.445], [4.412, 6.795, 5.11], [4.245, 4.676, 7.612], [9.366, 8.758, 5.258], [4.045, 2.17, 8.195], [4.987, 4.497, 11.596], [7.913, 9.271, 5.838], [8.308, 4.665, 6.014], [7.144, 5.593, 5.211], [2.264, 9.379, 8.585], [3.905, 1.509, 10.89], [2.872, 6.86, 5.83], [5.365, 10.351, 8.087], [4.778, 6.281, 9.579], [7.734, 9.245, 7.487], [1.556, 7.323, 10.128], [6.051, 6.814, 5.624], [1.272, 1.684, 10.953], [7.751, 3.126, 5.988], [8.047, 1.033, 10.944], [3.581, 8.442, 13.85], [5.309, 9.788, 11.598], [1.283, 7.182, 13.05], [1.903, 3.441, 7.074], [9.391, 6.566, 12.009], [0.908, 4.65, 6.551], [2.572, 3.31, 12.335], [6.174, 8.498, 12.074], [0.64, 10.018, 6.569], [0.274, 8.526, 6.077], [4.538, 0.976, 7.237], [0.341, 0.873, 9.89], [1.712, 7.989, 5.44], [8.485, 0.358, 12.38], [9.142, 8.768, 17.249], [2.651, 5.495, 21.072], [7.833, 3.667, 17.432], [10.624, 2.0, 20.865], [5.184, 0.491, 15.283], [2.652, 8.996, 21.074], [5.091, 2.023, 18.758], [5.306, 5.456, 18.81], [1.133, 1.881, 17.261], [10.685, 5.465, 18.778], [1.177, 9.074, 17.542], [4.118, 8.994, 22.472], [6.782, 0.251, 21.37], [7.897, 2.002, 21.072], [5.369, 5.5, 20.888], [6.782, 7.249, 21.37], [9.3, 3.897, 18.795], [5.412, 0.248, 22.844], [6.507, 3.675, 19.252], [8.228, 3.751, 22.889], [10.334, 1.952, 18.798], [6.57, 7.274, 19.282], [8.184, 0.097, 15.367], [7.894, 9.001, 21.075], [4.007, 0.194, 19.006], [4.117, 1.994, 22.472], [9.374, 1.999, 22.453], [10.667, 7.25, 22.819], [8.226, 0.252, 22.888], [10.623, 5.499, 20.865], [4.116, 5.494, 22.47], [5.369, 9.0, 20.889], [9.298, 7.202, 19.172], [2.415, 0.258, 17.614], [2.969, 7.244, 22.888], [6.201, 2.424, 17.002], [2.97, 3.744, 22.888], [5.413, 7.246, 22.845], [1.538, 0.245, 21.353], [9.518, 5.853, 17.004], [2.431, 7.476, 17.437], [1.538, 3.744, 21.35], [4.159, 7.136, 18.5], [2.969, 0.244, 22.893], [4.003, 4.108, 13.413], [9.374, 5.498, 22.452], [2.284, 3.574, 17.062], [2.231, 0.197, 15.458], [10.668, 3.746, 22.821], [9.364, -0.008, 18.976], [10.665, 0.249, 22.82], [5.413, 3.748, 22.846], [4.058, 3.969, 18.4], [5.37, 2.001, 20.889], [6.525, 0.339, 18.97], [3.77, 9.15, 16.942], [5.18, 9.03, 18.645], [1.272, 7.302, 19.24], [2.652, 1.993, 21.074], [7.92, 7.212, 17.725], [1.537, 7.246, 21.35], [9.373, 8.999, 22.452], [7.997, -0.044, 17.391], [7.896, 5.5, 21.073], [9.888, 5.917, 14.39], [8.733, 1.849, 17.496], [8.228, 7.249, 22.887], [6.782, 3.75, 21.371], [10.623, 8.999, 20.865], [6.613, 8.82, 17.261], [1.313, 0.406, 19.306], [3.715, 1.866, 17.195], [1.759, 1.124, 13.869], [5.631, 3.075, 14.087], [7.205, 2.8, 13.062], [7.115, 2.259, 11.292], [3.428, 3.431, 15.294], [5.518, 2.756, 10.734], [3.498, 5.893, 13.796], [8.281, 9.748, 13.827], [1.548, 5.614, 9.934], [1.902, 5.526, 17.618], [0.701, 4.102, 15.872], [6.723, 5.517, 17.346], [2.05, 7.217, 15.545], [1.266, 3.65, 19.173], [9.607, 8.496, 13.807], [10.323, 8.854, 18.839], [3.716, 9.928, 14.895], [4.979, 2.227, 15.607]]}, "run_times": ["melt and quench of 2 cells with the learned potential PET-MAD, 64 runs (162 atoms): 2,114 to 5,623 s each on 4 vCPUs (AMD EPYC, Intel Xeon).", "r²SCAN relaxation, 128 runs (162 atoms): 72 to 1,006 s each on 16 vCPUs (AMD EPYC, Intel Xeon).", "HSE06 single point, 4 runs (162 atoms): 407 to 1,090 s each on 16 vCPUs (AMD EPYC, Intel Xeon)."]}